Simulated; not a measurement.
{"material": "amorphous SiO₂/largely crystalline HfO₂ with an oxide layer of Mg", "family": "dipole layers between amorphous silica and largely crystalline hafnia", "design": {"dopant": "Mg", "codopant": null, "share": 50}, "added_cations_1e14_per_cm2": {"Mg": 7.26}, "method": "Learned potentials made this structure. NEP89 quenched the two films, and PET-MAD relaxed them, and then, with every mass set to 25 u, melted the middle of the stack at 5000 K, held it at 3200 K for 4.5 ps, cooled it to 1400 K in 9 ps and then to 100 K, and relaxed it. r²SCAN at 500 eV (PAW, Γ point, dipole correction) then relaxed it for up to 12 steps, towards 0.12 eV/Å. Atoms tagged 0 stayed where the potentials put them, and those tagged 2 moved as one body. A threshold shift is the vacuum step of a blank, which is the same stack with a layer of HfO₂, less this stack's.", "check_against_measurements": "This method missed its check: for six elements, differences between mean shifts were 0.32 V off, where 0.25 was allowed and predicting no change gives 0.44. That supports a large change's direction, and not its size. The other quantities are unchecked.", "limits": "There is no silicon channel, gate metal or fixed charge, and the layer was put at the interface by hand. The potentials have no explicit long-range electrostatics. PET-MAD's energies favour large dipoles more than r²SCAN's do, so it probably exaggerates differences between layers. The slab's free faces can set its gap.", "note": "This is one small glass. Its step scatters by about 0.8 V from glass to glass, so only the mean of many is a prediction. A state's shares are as the DFT code divides it among the atoms, and another division would give other shares.", "caution": "Some of these results are doubtful; see the notes after them.", "zero_of_the_shifts": "The blank only adds HfO₂ to HfO₂, which should shift nothing, yet its vacuum step lies 0.26 ± 0.05 V from that of the stack with no layer, for an unknown cause. So the zero of these shifts is unsure by about that much, and those from the blank were mostly more negative than the measured ones.", "threshold_shift_of_all_cells_V": {"mean": -0.404, "standard_error": 0.085, "cells": 128, "mean_from_the_stack_with_no_layer": -0.139}, "r2SCAN": {"vacuum_step_hafnia_less_silica_eV": -2.764, "slab_gap_eV": 2.878, "highest_filled_state_shares": {"Si": 0.03, "O": 0.95, "Hf": 0.0, "Mg": 0.02}, "lowest_empty_state_shares": {"Si": 0.0, "O": 0.42, "Hf": 0.58, "Mg": 0.0}, "threshold_shift_V": 0.459, "largest_force_left_eV_per_angstrom": 0.114, "dopants": {"Mg": {"effective_coordination_number": 4.03, "oxygen_bond_angstrom": 1.999, "share_of_its_oxygens_on_Si": 0.52, "share_of_its_oxygens_on_Hf": 0.7}}, "Si_O_Si_bridges": 41, "oxygens_on_one_Si": 14, "O_O_bonds": 0}, "structure_from_the_learned_potentials": {"cell_angstrom": [10.5, 10.5, 28.0], "elements": "Si O Si Si Si O O Si O O Si O O O O O Si O Si O O O O Si O Si Si O O O O Si O O O Si Si Si O O O Si Si Si Si O Si O O O O O O Si O O Si O O O O O O O O O Si O O Si O O Hf Hf O O O O Hf O Hf O O O O O O O Hf O O O O Hf Hf O O O Hf Hf O O Hf Hf O O O Hf O O O O O O O Hf Hf O Hf O O O O O O O O Hf O Hf O Hf Hf O O Hf O Hf O Hf O Hf Hf O Mg O O Mg O Mg O Mg Mg Mg Mg O O O Mg O", "tags": "0001010000011000011101010110001101000011101101101010110000110100111010112122212111221112112122221221222122112211222122111122111212112112212211111111111111111111", "positions_angstrom": [[4.517, 4.554, 6.098], [3.075, 4.313, 6.791], [4.161, 9.939, 6.115], [6.58, 8.179, 11.946], [8.043, 7.101, 6.18], [4.427, 0.583, 10.065], [4.951, 3.144, 5.441], [3.866, 0.668, 8.596], [1.1, 3.578, 8.458], [8.564, 9.489, 8.546], [5.426, 1.963, 6.458], [9.569, 9.706, 10.989], [10.268, 3.397, 16.709], [9.339, 2.092, 8.186], [1.422, 2.11, 6.35], [8.844, 5.83, 5.584], [1.598, 0.598, 6.931], [7.04, 8.943, 13.357], [4.474, 1.264, 11.514], [7.018, 9.138, 10.684], [9.036, 8.365, 6.242], [5.28, 5.044, 12.012], [6.899, 2.22, 7.024], [5.438, 2.713, 14.881], [2.257, 0.732, 8.409], [6.54, 5.36, 10.99], [8.294, 10.002, 10.11], [7.51, 6.721, 7.678], [4.508, 1.939, 7.812], [8.569, 0.456, 6.289], [0.607, 6.088, 13.09], [10.159, 6.661, 14.3], [5.689, 4.797, 7.204], [0.821, 3.43, 12.657], [2.621, 10.382, 5.895], [6.006, 6.187, 7.977], [9.541, 4.578, 6.299], [8.461, 1.982, 6.805], [5.934, 5.834, 9.557], [7.255, 3.868, 10.897], [9.321, 5.449, 14.941], [9.264, 9.726, 7.079], [4.14, 3.961, 12.369], [1.458, 4.737, 13.369], [1.624, 3.633, 6.905], [5.882, 1.326, 12.212], [10.39, 2.132, 12.93], [5.227, 0.574, 5.643], [5.033, 7.863, 12.092], [0.638, 4.596, 6.04], [2.919, 5.022, 12.694], [5.017, 7.252, 7.256], [0.759, 0.805, 12.568], [2.141, 0.2, 13.306], [9.304, 4.631, 7.933], [4.519, 5.859, 5.106], [5.155, 7.275, 5.629], [0.322, 10.137, 7.124], [4.414, 3.299, 13.798], [3.394, 0.395, 12.359], [6.736, 7.377, 5.246], [8.869, 2.171, 12.401], [4.384, 8.617, 5.208], [4.37, 9.854, 7.754], [7.308, 6.626, 11.681], [9.645, 3.324, 10.356], [8.272, 2.571, 10.916], [8.979, 3.137, 5.783], [9.51, 8.055, 13.874], [10.008, 3.449, 8.818], [3.856, 2.805, 11.307], [7.899, 1.16, 10.202], [3.674, 2.863, 21.373], [2.983, 5.956, 18.892], [8.917, 1.452, 20.888], [3.676, 1.491, 22.848], [1.927, 3.981, 21.071], [2.582, 2.019, 16.918], [0.175, 2.867, 21.369], [7.172, 0.006, 19.153], [5.282, 9.945, 19.02], [0.143, 2.859, 19.316], [5.423, 1.453, 20.887], [3.672, 6.751, 22.818], [5.383, 9.277, 17.081], [1.931, 4.477, 18.062], [7.657, 3.819, 16.858], [1.929, 9.238, 21.059], [5.465, 3.221, 18.139], [5.431, 1.258, 17.723], [7.175, 4.312, 22.892], [2.364, 9.48, 16.613], [3.671, 4.309, 22.893], [0.178, 8.121, 21.339], [5.423, 5.459, 22.457], [8.923, 3.978, 21.077], [8.771, 9.336, 17.377], [3.68, 9.547, 22.877], [8.928, 0.197, 22.465], [8.58, 2.264, 15.699], [5.422, 3.979, 21.081], [0.177, 4.312, 22.886], [7.177, 8.118, 21.344], [1.954, 2.098, 18.766], [0.174, 6.751, 22.811], [5.42, 6.706, 20.865], [3.34, 0.207, 18.69], [8.96, 3.626, 18.423], [5.432, 9.236, 21.062], [1.927, 6.711, 20.861], [1.672, 9.166, 13.49], [5.014, 3.436, 16.257], [7.172, 1.493, 22.849], [0.179, 9.549, 22.877], [0.177, 1.492, 22.838], [9.23, 0.003, 18.994], [3.679, 8.119, 21.341], [7.172, 6.752, 22.82], [3.735, 0.485, 16.414], [3.657, 8.177, 19.238], [7.855, 0.374, 15.263], [0.736, 0.377, 18.618], [8.919, 6.708, 20.862], [7.181, 9.548, 22.883], [8.71, 1.526, 17.641], [9.545, 5.605, 18.049], [3.769, 3.045, 19.256], [1.926, 5.459, 22.45], [1.78, 7.013, 17.833], [7.172, 2.865, 21.374], [10.412, 8.494, 19.184], [0.64, 5.292, 16.724], [8.924, 5.459, 22.452], [1.59, 4.433, 14.971], [7.149, 3.219, 19.277], [5.43, 0.197, 22.466], [1.93, 1.455, 20.886], [8.588, 7.486, 18.208], [8.927, 9.236, 21.06], [1.93, 0.197, 22.463], [7.041, 7.937, 19.242], [1.882, 9.107, 18.496], [5.304, 7.112, 16.42], [4.67, 5.763, 17.846], [7.103, 0.12, 17.072], [2.414, 0.939, 14.718], [7.015, 2.962, 14.554], [1.372, 2.51, 15.497], [10.21, 2.034, 14.542], [10.425, 9.19, 12.521], [5.173, 1.084, 15.025], [2.116, 8.237, 15.145], [4.599, 6.639, 13.474], [7.488, 5.226, 15.452], [8.113, 8.781, 15.024], [5.847, 5.994, 14.897], [7.494, 7.218, 16.485], [0.668, 7.01, 15.555], [6.569, 0.334, 13.659], [3.859, 7.51, 15.155]]}, "structure_after_r2SCAN": {"cell_angstrom": [10.5, 10.5, 28.0], "elements": "Si O Si Si Si O O Si O O Si O O O O O Si O Si O O O O Si O Si Si O O O O Si O O O Si Si Si O O O Si Si Si Si O Si O O O O O O Si O O Si O O O O O O O O O Si O O Si O O Hf Hf O O O O Hf O Hf O O O O O O O Hf O O O O Hf Hf O O O Hf Hf O O Hf Hf O O O Hf O O O O O O O Hf Hf O Hf O O O O O O O O Hf O Hf O Hf Hf O O Hf O Hf O Hf O Hf Hf O Mg O O Mg O Mg O Mg Mg Mg Mg O O O Mg O", "tags": "0001010000011000011101010110001101000011101101101010110000110100111010112122212111221112112122221221222122112211222122111122111212112112212211111111111111111111", "positions_angstrom": [[4.517, 4.554, 6.098], [3.075, 4.313, 6.791], [4.161, 9.939, 6.115], [6.536, 8.21, 11.945], [8.043, 7.101, 6.18], [4.391, 0.602, 10.082], [4.951, 3.144, 5.441], [3.866, 0.668, 8.596], [1.1, 3.578, 8.458], [8.564, 9.489, 8.546], [5.426, 1.963, 6.458], [9.517, 9.732, 11.013], [10.125, 3.417, 16.757], [9.339, 2.092, 8.186], [1.422, 2.11, 6.35], [8.844, 5.83, 5.584], [1.598, 0.598, 6.931], [6.996, 8.97, 13.362], [4.4, 1.301, 11.522], [6.985, 9.156, 10.683], [9.036, 8.365, 6.242], [5.215, 5.084, 12.026], [6.899, 2.22, 7.024], [5.32, 2.727, 14.915], [2.257, 0.732, 8.409], [6.488, 5.385, 11.003], [8.264, 10.02, 10.1], [7.51, 6.721, 7.678], [4.508, 1.939, 7.812], [8.569, 0.456, 6.289], [0.502, 6.072, 13.136], [10.083, 6.676, 14.348], [5.689, 4.797, 7.204], [0.753, 3.425, 12.719], [2.621, 10.382, 5.895], [6.006, 6.187, 7.977], [9.541, 4.578, 6.299], [8.461, 1.982, 6.805], [5.908, 5.863, 9.566], [7.206, 3.893, 10.919], [9.224, 5.5, 15.033], [9.264, 9.726, 7.079], [4.074, 3.999, 12.38], [1.386, 4.74, 13.418], [1.624, 3.633, 6.905], [5.795, 1.337, 12.253], [10.291, 2.144, 12.973], [5.227, 0.574, 5.643], [4.988, 7.916, 12.11], [0.638, 4.596, 6.04], [2.84, 5.039, 12.738], [5.017, 7.252, 7.256], [0.657, 0.816, 12.623], [2.059, 0.235, 13.332], [9.304, 4.631, 7.933], [4.519, 5.859, 5.106], [5.155, 7.275, 5.629], [0.322, 10.137, 7.124], [4.336, 3.324, 13.808], [3.288, 0.469, 12.367], [6.736, 7.377, 5.246], [8.791, 2.209, 12.408], [4.384, 8.617, 5.208], [4.37, 9.854, 7.754], [7.251, 6.651, 11.709], [9.609, 3.339, 10.354], [8.229, 2.596, 10.904], [8.979, 3.137, 5.783], [9.46, 8.081, 13.924], [10.008, 3.449, 8.818], [3.811, 2.851, 11.306], [7.86, 1.18, 10.197], [3.542, 2.88, 21.444], [2.843, 5.969, 18.945], [8.785, 1.469, 20.959], [3.544, 1.508, 22.919], [1.794, 3.998, 21.142], [2.419, 2.025, 16.982], [0.043, 2.883, 21.44], [7.037, 0.023, 19.226], [5.145, 9.978, 19.091], [0.006, 2.894, 19.385], [5.29, 1.469, 20.958], [3.539, 6.768, 22.89], [5.254, 9.305, 17.155], [1.784, 4.497, 18.118], [7.491, 3.831, 16.934], [1.797, 9.255, 21.13], [5.348, 3.261, 18.175], [5.303, 1.293, 17.793], [7.042, 4.328, 22.963], [2.254, 9.509, 16.684], [3.538, 4.326, 22.965], [0.045, 8.138, 21.411], [5.29, 5.476, 22.528], [8.79, 3.995, 21.148], [8.645, 9.368, 17.454], [3.548, 9.564, 22.949], [8.795, 0.213, 22.536], [8.457, 2.273, 15.759], [5.29, 3.996, 21.153], [0.044, 4.328, 22.957], [7.045, 8.134, 21.415], [1.825, 2.134, 18.827], [0.041, 6.768, 22.882], [5.288, 6.723, 20.936], [3.207, 0.251, 18.76], [8.822, 3.647, 18.487], [5.299, 9.252, 21.134], [1.794, 6.728, 20.932], [1.621, 9.19, 13.513], [4.857, 3.421, 16.294], [7.039, 1.51, 22.92], [0.046, 9.566, 22.949], [0.044, 1.509, 22.91], [9.097, 0.028, 19.058], [3.546, 8.135, 21.412], [7.039, 6.768, 22.891], [3.619, 0.524, 16.476], [3.524, 8.208, 19.317], [7.737, 0.387, 15.329], [0.603, 0.405, 18.688], [8.786, 6.724, 20.933], [7.049, 9.565, 22.954], [8.58, 1.549, 17.707], [9.405, 5.624, 18.1], [3.648, 3.088, 19.32], [1.794, 5.476, 22.521], [1.649, 7.043, 17.907], [7.039, 2.882, 21.446], [10.278, 8.504, 19.252], [0.505, 5.31, 16.768], [8.792, 5.476, 22.523], [1.486, 4.445, 15.026], [7.016, 3.244, 19.352], [5.297, 0.214, 22.538], [1.798, 1.472, 20.957], [8.467, 7.507, 18.257], [8.794, 9.253, 21.131], [1.797, 0.214, 22.535], [6.938, 7.94, 19.312], [1.755, 9.14, 18.556], [5.186, 7.133, 16.46], [4.522, 5.79, 17.883], [6.971, 0.13, 17.136], [2.316, 0.956, 14.76], [6.906, 2.98, 14.615], [1.244, 2.521, 15.541], [10.079, 2.046, 14.584], [10.38, 9.168, 12.522], [5.064, 1.098, 15.077], [2.03, 8.284, 15.189], [4.549, 6.704, 13.496], [7.378, 5.234, 15.496], [8.03, 8.808, 15.046], [5.724, 5.993, 14.96], [7.364, 7.26, 16.534], [0.612, 7.017, 15.591], [6.456, 0.336, 13.698], [3.8, 7.613, 15.171]]}, "notes_on_the_results": {"known_limit": "The melt's height was fixed by an assumed volume for each oxide, mostly near its crystal's, so the added thickness largely repeats that input, and says little about which volumes suit a glass. Also, the blank's own HfO₂ opens about two Si–O–Si bridges a cell, and leaves about four more oxygens on one Si, so a gain in bridges against the blank needn't mean that a layer makes any. "}, "run_times": ["melt and quench of 2 cells with the learned potential PET-MAD, 64 runs (160 atoms): 1,959 to 4,689 s each on 4 vCPUs (AMD EPYC, Intel Xeon).", "r²SCAN relaxation, 128 runs (160 atoms): 95 to 532 s each on 16 vCPUs (AMD EPYC, Intel Xeon).", "HSE06 single point, 4 runs (160 atoms): 400 to 609 s each on 16 vCPUs (AMD EPYC, Intel Xeon)."]}